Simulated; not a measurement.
{"formula": "CaY2F8", "space_group": "Cm", "property": "Bader charges", "method": {"name": "r²SCAN, with Bader's analysis of the density", "program": "our DFT code", "known_error": "In our tests on over 100 crystals, our DFT code's and VASP's mean charges of an element differed by 0.01 e in the median, and by about 0.3 e at most, in perchlorates, where our DFT code's match a calculation with all the electrons."}, "notes": ["A Bader charge is not an oxidation state: in a salt it's usually smaller, and in an alloy it also counts how the atoms share the space.", "Our own script averages the atoms' charges, and gives any maximum of the density on a bond between two like atoms of a non-metal or metalloid to those atoms.", "The remaining notes are on the crystal's structure and ground state.", "The gap of a halide in r²SCAN is typically 25 to 35% too narrow, by our tests."], "structure": {"cell": {"a": 6.845, "b": 10.056, "c": 4.247, "beta": 104.97}, "sites": [["Ca", "2a", 0, 0, 0], ["Y", "4b", 0.0122, 0.3195, 0.3708], ["F", "2a", 0.3835, 0, 0.0709], ["F", "2a", 0.648, 0, 0.6708], ["F", "4b", 0.0028, 0.2348, 0.8625], ["F", "4b", 0.2014, 0.1335, 0.4299], ["F", "4b", 0.3135, 0.3654, 0.2704]], "relaxed_in": "r²SCAN", "starting_structure": "a calculated one from the Alexandria database"}, "values": {"mean_charges_e": {"Ca": 1.73, "Y": 2.41, "F": -0.82}, "mean_basin_volumes_Å3": {"Ca": 12.3, "Y": 11.6, "F": 13.2}}, "ground_state": {"method": "r²SCAN", "program": "our DFT code", "energy_above_hull_meV_per_atom": 51, "magnetic_order": "none"}, "run_times": {"this_property": ["Our DFT code, r²SCAN single point with Bader charges (11 atoms, 288 k-points): 38 s on 4 vCPUs (Intel Xeon)."]}}